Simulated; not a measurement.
{"series": "on amorphous SiO₂ with 4.1 OH per nm²: a precursor of Si binds at O–H and loses Me as CH₄", "what_changes": "the rest of the precursor", "about": "These values are gathered from the members' own records, and the series may have further members that aren't given here. A pair of members is compared in the methods that have both. The methods disagree on it if two put it in opposite orders, each by more than any stated margin, and it's otherwise too close to tell if one is within that margin. Signs are counted likewise. A percentage is null where the mean size is within the margin. Agreement between methods doesn't show that they're right.", "quantities": [{"quantity": "the barrier from the lowest earlier minimum on the surface to the saddle, in eV", "methods_and_checks": [{"for": ["SiMe₂(NMe₂)₂"], "about": "Plane-wave PAW DFT on slabs in the DFT code, with no zero-point terms. A learned potential proposed the structures, r²SCAN+rVV10 converged them, and any other method is a single point on those. This sort of step missed our check against measurements. Against 4 measured apparent activation energies, of silanes with silica's OH and of water with Al–CH₃, with zero-point terms added, r²SCAN+rVV10 was off by 0.27 eV on average (31% of their mean size), and too low in 2. On the same structures the error was 0.26 eV (30%) in HSE06-D3(BJ), 0.28 eV (33%) in rev-vdW-DF2, 0.48 eV (56%) in RPBE. Of 5 differences over 0.3 eV between those cases, r²SCAN+rVV10 had the right sign in 3, and was off by 0.45 eV (55%) on average. One reference was measured in supercritical CO₂, and one is our slope through two measured rates. No barrier of a metal precursor, or on a nitride, was checked. As a rough test of energies, one molecule's ligand exchanges in r²SCAN+rVV10 released this share of a whole cycle's measured heat, which includes the film's condensation: 72% for Al₂O₃. RPBE has no dispersion term, so can put a state that dispersion binds, as it does a large adsorbed molecule, far too high. The methods' agreement is therefore also counted without it."}, {"for": ["SiMe₃(NC₄H₈)", "SiMe₃(NEt₂)", "SiMe₃(NMe₂)", "SiMe₃(OEt)", "SiMe₃(OMe)", "SiMe₃Cl"], "about": "Plane-wave PAW DFT on slabs in the DFT code, with no zero-point terms. A learned potential proposed the structures, r²SCAN+rVV10 converged them, and any other method is a single point on those. This sort of step missed our check against measurements. Against 4 measured apparent activation energies, of silanes with silica's OH and of water with Al–CH₃, with zero-point terms added, r²SCAN+rVV10 was off by 0.27 eV on average (31% of their mean size), and too low in 2. On the same structures the error was 0.26 eV (30%) in HSE06-D3(BJ), 0.28 eV (33%) in rev-vdW-DF2, 0.48 eV (56%) in RPBE. Of 5 differences over 0.3 eV between those cases, r²SCAN+rVV10 had the right sign in 3, and was off by 0.45 eV (55%) on average. One reference was measured in supercritical CO₂, and one is our slope through two measured rates. No barrier of a metal precursor, or on a nitride, was checked. As a rough test of energies, one molecule's ligand exchanges in r²SCAN+rVV10 released this share of a whole cycle's measured heat, which includes the film's condensation: 72% for Al₂O₃. RPBE has no dispersion term, so can put a state that dispersion binds, as it does a large adsorbed molecule, far too high. The methods' agreement is therefore also counted without it. A value “on a cluster” is a hybrid's on the slab, corrected to the named method on a cluster that is cut from it, and so isn't independent of that hybrid's."}], "members": [{"member": "SiMe₂(NMe₂)₂", "note": "No path was found."}, {"member": "SiMe₃(NC₄H₈)", "note": "Its own record lists a doubt. It lies at whichever site of one amorphous patch its own search chose, so a difference from another member can be that of their sites.", "r²SCAN+rVV10": 1.59, "CCSD(T) on a cluster": 1.79, "HSE06-D3(BJ)": 1.64, "rev-vdW-DF2": 1.53, "RPBE": 1.84, "ωB97M-V": 1.68}, {"member": "SiMe₃(NEt₂)", "note": "It lies at whichever site of one amorphous patch its own search chose, so a difference from another member can be that of their sites.", "r²SCAN+rVV10": 1.53, "CCSD(T) on a cluster": 1.75, "HSE06-D3(BJ)": 1.55, "rev-vdW-DF2": 1.42, "RPBE": 1.61, "ωB97M-V": 1.64}, {"member": "SiMe₃(NMe₂)", "note": "Its own record lists a doubt. It lies at whichever site of one amorphous patch its own search chose, so a difference from another member can be that of their sites.", "r²SCAN+rVV10": 1.6, "CCSD(T) on a cluster": 1.84, "HSE06-D3(BJ)": 1.67, "rev-vdW-DF2": 1.5, "RPBE": 1.49, "ωB97M-V": 1.75}, {"member": "SiMe₃(OEt)", "note": "Only a part of the step has a saddle."}, {"member": "SiMe₃(OMe)", "note": "Its own record lists a doubt. It lies at whichever site of one amorphous patch its own search chose, so a difference from another member can be that of their sites.", "r²SCAN+rVV10": 1.8, "CCSD(T) on a cluster": 2.09, "HSE06-D3(BJ)": 1.93, "rev-vdW-DF2": 1.69, "RPBE": 1.55, "ωB97M-V": 2.0}, {"member": "SiMe₃Cl", "note": "It lies at whichever site of one amorphous patch its own search chose, so a difference from another member can be that of their sites.", "r²SCAN+rVV10": 2.0, "CCSD(T) on a cluster": 2.22, "HSE06-D3(BJ)": 2.13, "rev-vdW-DF2": 2.01, "RPBE": 2.05, "ωB97M-V": 2.16}], "agreement": {"margin": 0.03, "all methods but CCSD(T) on a cluster and RPBE": {"on_each_member's_sign": {"agree": 5, "disagree": 0}, "on_each_pair's_order": {"agree": 9, "disagree": 0, "too_close_to_tell": 1}}, "all methods": {"on_each_member's_sign": {"agree": 5, "disagree": 0}, "on_each_pair's_order": {"agree": 6, "disagree": 4}}, "HSE06-D3(BJ) against r²SCAN+rVV10": {"on_each_member's_sign": {"agree": 5, "disagree": 0}, "on_each_pair's_order": {"agree": 9, "disagree": 0, "too_close_to_tell": 1}, "mean_difference": 0.08, "mean_absolute_difference_as_percent_of_the_mean_size": 4.7, "mean_absolute_difference_in_changes_between_members_as_percent_of_their_mean_size": 26.1}, "rev-vdW-DF2 against r²SCAN+rVV10": {"on_each_member's_sign": {"agree": 5, "disagree": 0}, "on_each_pair's_order": {"agree": 9, "disagree": 0, "too_close_to_tell": 1}, "mean_difference": -0.074, "mean_absolute_difference_as_percent_of_the_mean_size": 4.6, "mean_absolute_difference_in_changes_between_members_as_percent_of_their_mean_size": 25.2}, "ωB97M-V against r²SCAN+rVV10": {"on_each_member's_sign": {"agree": 5, "disagree": 0}, "on_each_pair's_order": {"agree": 9, "disagree": 0, "too_close_to_tell": 1}, "mean_difference": 0.142, "mean_absolute_difference_as_percent_of_the_mean_size": 8.3, "mean_absolute_difference_in_changes_between_members_as_percent_of_their_mean_size": 23.5}, "CCSD(T) on a cluster against r²SCAN+rVV10": {"on_each_member's_sign": {"agree": 5, "disagree": 0}, "on_each_pair's_order": {"agree": 9, "disagree": 0, "too_close_to_tell": 1}, "mean_difference": 0.234, "mean_absolute_difference_as_percent_of_the_mean_size": 13.7, "mean_absolute_difference_in_changes_between_members_as_percent_of_their_mean_size": 17.4}, "RPBE against r²SCAN+rVV10": {"on_each_member's_sign": {"agree": 5, "disagree": 0}, "on_each_pair's_order": {"agree": 6, "disagree": 3, "too_close_to_tell": 1}, "mean_difference": 0.004, "mean_absolute_difference_as_percent_of_the_mean_size": 8.7, "mean_absolute_difference_in_changes_between_members_as_percent_of_their_mean_size": 103.5}}}, {"quantity": "the largest rise on the whole way from the reactants to the products, any desorption included, in eV", "methods_and_checks": [{"for": ["SiMe₂(NMe₂)₂"], "about": "Plane-wave PAW DFT on slabs in the DFT code, with no zero-point terms. A learned potential proposed the structures, r²SCAN+rVV10 converged them, and any other method is a single point on those. This sort of step missed our check against measurements. Against 4 measured apparent activation energies, of silanes with silica's OH and of water with Al–CH₃, with zero-point terms added, r²SCAN+rVV10 was off by 0.27 eV on average (31% of their mean size), and too low in 2. On the same structures the error was 0.26 eV (30%) in HSE06-D3(BJ), 0.28 eV (33%) in rev-vdW-DF2, 0.48 eV (56%) in RPBE. Of 5 differences over 0.3 eV between those cases, r²SCAN+rVV10 had the right sign in 3, and was off by 0.45 eV (55%) on average. One reference was measured in supercritical CO₂, and one is our slope through two measured rates. No barrier of a metal precursor, or on a nitride, was checked. As a rough test of energies, one molecule's ligand exchanges in r²SCAN+rVV10 released this share of a whole cycle's measured heat, which includes the film's condensation: 72% for Al₂O₃. RPBE has no dispersion term, so can put a state that dispersion binds, as it does a large adsorbed molecule, far too high. The methods' agreement is therefore also counted without it."}, {"for": ["SiMe₃(NC₄H₈)", "SiMe₃(NEt₂)", "SiMe₃(NMe₂)", "SiMe₃(OEt)", "SiMe₃(OMe)", "SiMe₃Cl"], "about": "Plane-wave PAW DFT on slabs in the DFT code, with no zero-point terms. A learned potential proposed the structures, r²SCAN+rVV10 converged them, and any other method is a single point on those. This sort of step missed our check against measurements. Against 4 measured apparent activation energies, of silanes with silica's OH and of water with Al–CH₃, with zero-point terms added, r²SCAN+rVV10 was off by 0.27 eV on average (31% of their mean size), and too low in 2. On the same structures the error was 0.26 eV (30%) in HSE06-D3(BJ), 0.28 eV (33%) in rev-vdW-DF2, 0.48 eV (56%) in RPBE. Of 5 differences over 0.3 eV between those cases, r²SCAN+rVV10 had the right sign in 3, and was off by 0.45 eV (55%) on average. One reference was measured in supercritical CO₂, and one is our slope through two measured rates. No barrier of a metal precursor, or on a nitride, was checked. As a rough test of energies, one molecule's ligand exchanges in r²SCAN+rVV10 released this share of a whole cycle's measured heat, which includes the film's condensation: 72% for Al₂O₃. RPBE has no dispersion term, so can put a state that dispersion binds, as it does a large adsorbed molecule, far too high. The methods' agreement is therefore also counted without it. A value “on a cluster” is a hybrid's on the slab, corrected to the named method on a cluster that is cut from it, and so isn't independent of that hybrid's."}], "members": [{"member": "SiMe₂(NMe₂)₂", "note": "No path was found."}, {"member": "SiMe₃(NC₄H₈)", "note": "Its own record lists a doubt. It lies at whichever site of one amorphous patch its own search chose, so a difference from another member can be that of their sites.", "r²SCAN+rVV10": 1.59, "CCSD(T) on a cluster": 1.79, "HSE06-D3(BJ)": 1.64, "rev-vdW-DF2": 1.53, "RPBE": 1.84, "ωB97M-V": 1.68}, {"member": "SiMe₃(NEt₂)", "note": "It lies at whichever site of one amorphous patch its own search chose, so a difference from another member can be that of their sites.", "r²SCAN+rVV10": 1.53, "CCSD(T) on a cluster": 1.75, "HSE06-D3(BJ)": 1.55, "rev-vdW-DF2": 1.42, "RPBE": 1.7, "ωB97M-V": 1.64}, {"member": "SiMe₃(NMe₂)", "note": "Its own record lists a doubt. It lies at whichever site of one amorphous patch its own search chose, so a difference from another member can be that of their sites.", "r²SCAN+rVV10": 1.6, "CCSD(T) on a cluster": 1.84, "HSE06-D3(BJ)": 1.67, "rev-vdW-DF2": 1.5, "RPBE": 1.63, "ωB97M-V": 1.75}, {"member": "SiMe₃(OEt)", "note": "Its own record lists a doubt. One of its bonds parts where no saddle was located, so its value may be too low. It lies at whichever site of one amorphous patch its own search chose, so a difference from another member can be that of their sites.", "r²SCAN+rVV10": 1.73, "CCSD(T) on a cluster": 2.0, "HSE06-D3(BJ)": 1.81, "rev-vdW-DF2": 1.66, "RPBE": 1.78, "ωB97M-V": 1.89}, {"member": "SiMe₃(OMe)", "note": "Its own record lists a doubt. It lies at whichever site of one amorphous patch its own search chose, so a difference from another member can be that of their sites.", "r²SCAN+rVV10": 1.8, "CCSD(T) on a cluster": 2.09, "HSE06-D3(BJ)": 1.93, "rev-vdW-DF2": 1.69, "RPBE": 1.69, "ωB97M-V": 2.0}, {"member": "SiMe₃Cl", "note": "It lies at whichever site of one amorphous patch its own search chose, so a difference from another member can be that of their sites.", "r²SCAN+rVV10": 2.0, "CCSD(T) on a cluster": 2.22, "HSE06-D3(BJ)": 2.13, "rev-vdW-DF2": 2.01, "RPBE": 2.17, "ωB97M-V": 2.16}], "agreement": {"margin": 0.03, "all methods but CCSD(T) on a cluster and RPBE": {"on_each_member's_sign": {"agree": 6, "disagree": 0}, "on_each_pair's_order": {"agree": 13, "disagree": 0, "too_close_to_tell": 2}}, "all methods": {"on_each_member's_sign": {"agree": 6, "disagree": 0}, "on_each_pair's_order": {"agree": 9, "disagree": 5, "too_close_to_tell": 1}}, "HSE06-D3(BJ) against r²SCAN+rVV10": {"on_each_member's_sign": {"agree": 6, "disagree": 0}, "on_each_pair's_order": {"agree": 14, "disagree": 0, "too_close_to_tell": 1}, "mean_difference": 0.08, "mean_absolute_difference_as_percent_of_the_mean_size": 4.7, "mean_absolute_difference_in_changes_between_members_as_percent_of_their_mean_size": 25.7}, "rev-vdW-DF2 against r²SCAN+rVV10": {"on_each_member's_sign": {"agree": 6, "disagree": 0}, "on_each_pair's_order": {"agree": 13, "disagree": 0, "too_close_to_tell": 2}, "mean_difference": -0.0733, "mean_absolute_difference_as_percent_of_the_mean_size": 4.5, "mean_absolute_difference_in_changes_between_members_as_percent_of_their_mean_size": 25.1}, "ωB97M-V against r²SCAN+rVV10": {"on_each_member's_sign": {"agree": 6, "disagree": 0}, "on_each_pair's_order": {"agree": 14, "disagree": 0, "too_close_to_tell": 1}, "mean_difference": 0.145, "mean_absolute_difference_as_percent_of_the_mean_size": 8.5, "mean_absolute_difference_in_changes_between_members_as_percent_of_their_mean_size": 22.8}, "CCSD(T) on a cluster against r²SCAN+rVV10": {"on_each_member's_sign": {"agree": 6, "disagree": 0}, "on_each_pair's_order": {"agree": 14, "disagree": 0, "too_close_to_tell": 1}, "mean_difference": 0.24, "mean_absolute_difference_as_percent_of_the_mean_size": 14.0, "mean_absolute_difference_in_changes_between_members_as_percent_of_their_mean_size": 19.9}, "RPBE against r²SCAN+rVV10": {"on_each_member's_sign": {"agree": 6, "disagree": 0}, "on_each_pair's_order": {"agree": 9, "disagree": 4, "too_close_to_tell": 2}, "mean_difference": 0.0933, "mean_absolute_difference_as_percent_of_the_mean_size": 7.6, "mean_absolute_difference_in_changes_between_members_as_percent_of_their_mean_size": 75.2}}}, {"quantity": "the saddle's energy from the gas, in eV", "methods_and_checks": [{"for": ["SiMe₂(NMe₂)₂"], "about": "Plane-wave PAW DFT on slabs in the DFT code, with no zero-point terms. A learned potential proposed the structures, r²SCAN+rVV10 converged them, and any other method is a single point on those. This sort of step missed our check against measurements. Against 4 measured apparent activation energies, of silanes with silica's OH and of water with Al–CH₃, with zero-point terms added, r²SCAN+rVV10 was off by 0.27 eV on average (31% of their mean size), and too low in 2. On the same structures the error was 0.26 eV (30%) in HSE06-D3(BJ), 0.28 eV (33%) in rev-vdW-DF2, 0.48 eV (56%) in RPBE. Of 5 differences over 0.3 eV between those cases, r²SCAN+rVV10 had the right sign in 3, and was off by 0.45 eV (55%) on average. One reference was measured in supercritical CO₂, and one is our slope through two measured rates. No barrier of a metal precursor, or on a nitride, was checked. As a rough test of energies, one molecule's ligand exchanges in r²SCAN+rVV10 released this share of a whole cycle's measured heat, which includes the film's condensation: 72% for Al₂O₃. RPBE has no dispersion term, so can put a state that dispersion binds, as it does a large adsorbed molecule, far too high. The methods' agreement is therefore also counted without it."}, {"for": ["SiMe₃(NC₄H₈)", "SiMe₃(NEt₂)", "SiMe₃(NMe₂)", "SiMe₃(OEt)", "SiMe₃(OMe)", "SiMe₃Cl"], "about": "Plane-wave PAW DFT on slabs in the DFT code, with no zero-point terms. A learned potential proposed the structures, r²SCAN+rVV10 converged them, and any other method is a single point on those. This sort of step missed our check against measurements. Against 4 measured apparent activation energies, of silanes with silica's OH and of water with Al–CH₃, with zero-point terms added, r²SCAN+rVV10 was off by 0.27 eV on average (31% of their mean size), and too low in 2. On the same structures the error was 0.26 eV (30%) in HSE06-D3(BJ), 0.28 eV (33%) in rev-vdW-DF2, 0.48 eV (56%) in RPBE. Of 5 differences over 0.3 eV between those cases, r²SCAN+rVV10 had the right sign in 3, and was off by 0.45 eV (55%) on average. One reference was measured in supercritical CO₂, and one is our slope through two measured rates. No barrier of a metal precursor, or on a nitride, was checked. As a rough test of energies, one molecule's ligand exchanges in r²SCAN+rVV10 released this share of a whole cycle's measured heat, which includes the film's condensation: 72% for Al₂O₃. RPBE has no dispersion term, so can put a state that dispersion binds, as it does a large adsorbed molecule, far too high. The methods' agreement is therefore also counted without it. A value “on a cluster” is a hybrid's on the slab, corrected to the named method on a cluster that is cut from it, and so isn't independent of that hybrid's."}], "members": [{"member": "SiMe₂(NMe₂)₂", "note": "No path was found."}, {"member": "SiMe₃(NC₄H₈)", "note": "Its own record lists a doubt. It lies at whichever site of one amorphous patch its own search chose, so a difference from another member can be that of their sites.", "r²SCAN+rVV10": 0.45, "CCSD(T) on a cluster": 0.69, "HSE06-D3(BJ)": 0.42, "rev-vdW-DF2": 0.42, "RPBE": 1.72, "ωB97M-V": 0.58}, {"member": "SiMe₃(NEt₂)", "note": "It lies at whichever site of one amorphous patch its own search chose, so a difference from another member can be that of their sites.", "r²SCAN+rVV10": 0.47, "CCSD(T) on a cluster": 0.69, "HSE06-D3(BJ)": 0.43, "rev-vdW-DF2": 0.43, "RPBE": 1.7, "ωB97M-V": 0.59}, {"member": "SiMe₃(NMe₂)", "note": "Its own record lists a doubt. It lies at whichever site of one amorphous patch its own search chose, so a difference from another member can be that of their sites.", "r²SCAN+rVV10": 0.51, "CCSD(T) on a cluster": 0.76, "HSE06-D3(BJ)": 0.56, "rev-vdW-DF2": 0.49, "RPBE": 1.63, "ωB97M-V": 0.67}, {"member": "SiMe₃(OEt)", "note": "Only a part of the step has a saddle."}, {"member": "SiMe₃(OMe)", "note": "Its own record lists a doubt. It lies at whichever site of one amorphous patch its own search chose, so a difference from another member can be that of their sites.", "r²SCAN+rVV10": 0.78, "CCSD(T) on a cluster": 1.04, "HSE06-D3(BJ)": 0.82, "rev-vdW-DF2": 0.73, "RPBE": 1.69, "ωB97M-V": 0.94}, {"member": "SiMe₃Cl", "note": "It lies at whichever site of one amorphous patch its own search chose, so a difference from another member can be that of their sites.", "r²SCAN+rVV10": 1.17, "CCSD(T) on a cluster": 1.36, "HSE06-D3(BJ)": 1.14, "rev-vdW-DF2": 1.19, "RPBE": 2.17, "ωB97M-V": 1.29}], "agreement": {"margin": 0.03, "all methods but CCSD(T) on a cluster and RPBE": {"on_each_member's_sign": {"agree": 5, "disagree": 0}, "on_each_pair's_order": {"agree": 9, "disagree": 0, "too_close_to_tell": 1}}, "all methods": {"on_each_member's_sign": {"agree": 5, "disagree": 0}, "on_each_pair's_order": {"agree": 5, "disagree": 2, "too_close_to_tell": 3}}, "HSE06-D3(BJ) against r²SCAN+rVV10": {"on_each_member's_sign": {"agree": 5, "disagree": 0}, "on_each_pair's_order": {"agree": 9, "disagree": 0, "too_close_to_tell": 1}, "mean_difference": -0.002, "mean_absolute_difference_as_percent_of_the_mean_size": 5.6, "mean_absolute_difference_in_changes_between_members_as_percent_of_their_mean_size": 14.3}, "rev-vdW-DF2 against r²SCAN+rVV10": {"on_each_member's_sign": {"agree": 5, "disagree": 0}, "on_each_pair's_order": {"agree": 9, "disagree": 0, "too_close_to_tell": 1}, "mean_difference": -0.024, "mean_absolute_difference_as_percent_of_the_mean_size": 4.7, "mean_absolute_difference_in_changes_between_members_as_percent_of_their_mean_size": 9.1}, "ωB97M-V against r²SCAN+rVV10": {"on_each_member's_sign": {"agree": 5, "disagree": 0}, "on_each_pair's_order": {"agree": 9, "disagree": 0, "too_close_to_tell": 1}, "mean_difference": 0.138, "mean_absolute_difference_as_percent_of_the_mean_size": 20.4, "mean_absolute_difference_in_changes_between_members_as_percent_of_their_mean_size": 6.9}, "CCSD(T) on a cluster against r²SCAN+rVV10": {"on_each_member's_sign": {"agree": 5, "disagree": 0}, "on_each_pair's_order": {"agree": 9, "disagree": 0, "too_close_to_tell": 1}, "mean_difference": 0.232, "mean_absolute_difference_as_percent_of_the_mean_size": 34.3, "mean_absolute_difference_in_changes_between_members_as_percent_of_their_mean_size": 9.7}, "RPBE against r²SCAN+rVV10": {"on_each_member's_sign": {"agree": 5, "disagree": 0}, "on_each_pair's_order": {"agree": 5, "disagree": 2, "too_close_to_tell": 3}, "mean_difference": 1.11, "mean_absolute_difference_as_percent_of_the_mean_size": 163.6, "mean_absolute_difference_in_changes_between_members_as_percent_of_their_mean_size": 54.3}}}, {"quantity": "the adsorption energy, in eV", "methods_and_checks": [{"for": ["SiMe₂(NMe₂)₂"], "about": "Plane-wave PAW DFT on slabs in the DFT code, with no zero-point terms. A learned potential proposed the structures, r²SCAN+rVV10 converged them, and any other method is a single point on those. This sort of step missed our check against measurements. Against 4 measured apparent activation energies, of silanes with silica's OH and of water with Al–CH₃, with zero-point terms added, r²SCAN+rVV10 was off by 0.27 eV on average (31% of their mean size), and too low in 2. On the same structures the error was 0.26 eV (30%) in HSE06-D3(BJ), 0.28 eV (33%) in rev-vdW-DF2, 0.48 eV (56%) in RPBE. Of 5 differences over 0.3 eV between those cases, r²SCAN+rVV10 had the right sign in 3, and was off by 0.45 eV (55%) on average. One reference was measured in supercritical CO₂, and one is our slope through two measured rates. No barrier of a metal precursor, or on a nitride, was checked. As a rough test of energies, one molecule's ligand exchanges in r²SCAN+rVV10 released this share of a whole cycle's measured heat, which includes the film's condensation: 72% for Al₂O₃. RPBE has no dispersion term, so can put a state that dispersion binds, as it does a large adsorbed molecule, far too high. The methods' agreement is therefore also counted without it."}, {"for": ["SiMe₃(NC₄H₈)", "SiMe₃(NEt₂)", "SiMe₃(NMe₂)", "SiMe₃(OEt)", "SiMe₃(OMe)", "SiMe₃Cl"], "about": "Plane-wave PAW DFT on slabs in the DFT code, with no zero-point terms. A learned potential proposed the structures, r²SCAN+rVV10 converged them, and any other method is a single point on those. This sort of step missed our check against measurements. Against 4 measured apparent activation energies, of silanes with silica's OH and of water with Al–CH₃, with zero-point terms added, r²SCAN+rVV10 was off by 0.27 eV on average (31% of their mean size), and too low in 2. On the same structures the error was 0.26 eV (30%) in HSE06-D3(BJ), 0.28 eV (33%) in rev-vdW-DF2, 0.48 eV (56%) in RPBE. Of 5 differences over 0.3 eV between those cases, r²SCAN+rVV10 had the right sign in 3, and was off by 0.45 eV (55%) on average. One reference was measured in supercritical CO₂, and one is our slope through two measured rates. No barrier of a metal precursor, or on a nitride, was checked. As a rough test of energies, one molecule's ligand exchanges in r²SCAN+rVV10 released this share of a whole cycle's measured heat, which includes the film's condensation: 72% for Al₂O₃. RPBE has no dispersion term, so can put a state that dispersion binds, as it does a large adsorbed molecule, far too high. The methods' agreement is therefore also counted without it. A value “on a cluster” is a hybrid's on the slab, corrected to the named method on a cluster that is cut from it, and so isn't independent of that hybrid's."}], "members": [{"member": "SiMe₂(NMe₂)₂", "note": "Its own record lists a doubt. It lies at whichever site of one amorphous patch its own search chose, so a difference from another member can be that of their sites.", "r²SCAN+rVV10": -1.3, "HSE06-D3(BJ)": -1.28, "rev-vdW-DF2": -1.23, "RPBE": -0.18, "ωB97M-V": -1.21}, {"member": "SiMe₃(NC₄H₈)", "note": "Its own record lists a doubt. It lies at whichever site of one amorphous patch its own search chose, so a difference from another member can be that of their sites.", "r²SCAN+rVV10": -1.15, "CCSD(T) on a cluster": -1.1, "HSE06-D3(BJ)": -1.22, "rev-vdW-DF2": -1.11, "RPBE": -0.12, "ωB97M-V": -1.09}, {"member": "SiMe₃(NEt₂)", "note": "It lies at whichever site of one amorphous patch its own search chose, so a difference from another member can be that of their sites.", "r²SCAN+rVV10": -1.06, "CCSD(T) on a cluster": -1.06, "HSE06-D3(BJ)": -1.12, "rev-vdW-DF2": -0.99, "RPBE": 0.09, "ωB97M-V": -1.05}, {"member": "SiMe₃(NMe₂)", "note": "Its own record lists a doubt. It lies at whichever site of one amorphous patch its own search chose, so a difference from another member can be that of their sites.", "r²SCAN+rVV10": -1.09, "CCSD(T) on a cluster": -1.08, "HSE06-D3(BJ)": -1.11, "rev-vdW-DF2": -1.01, "RPBE": 0.14, "ωB97M-V": -1.08}, {"member": "SiMe₃(OEt)", "note": "Its own record lists a doubt. It lies at whichever site of one amorphous patch its own search chose, so a difference from another member can be that of their sites.", "r²SCAN+rVV10": -1.06, "CCSD(T) on a cluster": -1.1, "HSE06-D3(BJ)": -1.16, "rev-vdW-DF2": -1.04, "RPBE": 0.1, "ωB97M-V": -1.1}, {"member": "SiMe₃(OMe)", "note": "Its own record lists a doubt. It lies at whichever site of one amorphous patch its own search chose, so a difference from another member can be that of their sites.", "r²SCAN+rVV10": -1.02, "CCSD(T) on a cluster": -1.05, "HSE06-D3(BJ)": -1.11, "rev-vdW-DF2": -0.96, "RPBE": 0.14, "ωB97M-V": -1.05}, {"member": "SiMe₃Cl", "note": "It lies at whichever site of one amorphous patch its own search chose, so a difference from another member can be that of their sites.", "r²SCAN+rVV10": -0.83, "CCSD(T) on a cluster": -0.86, "HSE06-D3(BJ)": -0.99, "rev-vdW-DF2": -0.82, "RPBE": 0.13, "ωB97M-V": -0.87}], "agreement": {"margin": 0.03, "all methods but RPBE and CCSD(T) on a cluster": {"on_each_member's_sign": {"agree": 7, "disagree": 0}, "on_each_pair's_order": {"agree": 14, "disagree": 0, "too_close_to_tell": 7}}, "all methods": {"on_each_member's_sign": {"agree": 2, "disagree": 5}, "on_each_pair's_order": {"agree": 11, "disagree": 0, "too_close_to_tell": 10}}, "HSE06-D3(BJ) against r²SCAN+rVV10": {"on_each_member's_sign": {"agree": 7, "disagree": 0}, "on_each_pair's_order": {"agree": 16, "disagree": 0, "too_close_to_tell": 5}, "mean_difference": -0.0686, "mean_absolute_difference_as_percent_of_the_mean_size": 6.9, "mean_absolute_difference_in_changes_between_members_as_percent_of_their_mean_size": 42.9}, "rev-vdW-DF2 against r²SCAN+rVV10": {"on_each_member's_sign": {"agree": 7, "disagree": 0}, "on_each_pair's_order": {"agree": 17, "disagree": 0, "too_close_to_tell": 4}, "mean_difference": 0.05, "mean_absolute_difference_as_percent_of_the_mean_size": 4.7, "mean_absolute_difference_in_changes_between_members_as_percent_of_their_mean_size": 20.0}, "ωB97M-V against r²SCAN+rVV10": {"on_each_member's_sign": {"agree": 7, "disagree": 0}, "on_each_pair's_order": {"agree": 14, "disagree": 0, "too_close_to_tell": 7}, "mean_difference": 0.00857, "mean_absolute_difference_as_percent_of_the_mean_size": 3.7, "mean_absolute_difference_in_changes_between_members_as_percent_of_their_mean_size": 37.1}, "RPBE against r²SCAN+rVV10": {"on_each_member's_sign": {"agree": 2, "disagree": 5}, "on_each_pair's_order": {"agree": 14, "disagree": 0, "too_close_to_tell": 7}, "mean_difference": 1.12, "mean_absolute_difference_as_percent_of_the_mean_size": 104.0, "mean_absolute_difference_in_changes_between_members_as_percent_of_their_mean_size": 65.3}, "CCSD(T) on a cluster against r²SCAN+rVV10": {"on_each_member's_sign": {"agree": 6, "disagree": 0}, "on_each_pair's_order": {"agree": 8, "disagree": 0, "too_close_to_tell": 7}, "mean_difference": -0.00667, "mean_absolute_difference_as_percent_of_the_mean_size": 2.6, "mean_absolute_difference_in_changes_between_members_as_percent_of_their_mean_size": 33.1}}}, {"quantity": "the reaction energy, in eV", "methods_and_checks": [{"for": ["SiMe₂(NMe₂)₂"], "about": "Plane-wave PAW DFT on slabs in the DFT code, with no zero-point terms. A learned potential proposed the structures, r²SCAN+rVV10 converged them, and any other method is a single point on those. This sort of step missed our check against measurements. Against 4 measured apparent activation energies, of silanes with silica's OH and of water with Al–CH₃, with zero-point terms added, r²SCAN+rVV10 was off by 0.27 eV on average (31% of their mean size), and too low in 2. On the same structures the error was 0.26 eV (30%) in HSE06-D3(BJ), 0.28 eV (33%) in rev-vdW-DF2, 0.48 eV (56%) in RPBE. Of 5 differences over 0.3 eV between those cases, r²SCAN+rVV10 had the right sign in 3, and was off by 0.45 eV (55%) on average. One reference was measured in supercritical CO₂, and one is our slope through two measured rates. No barrier of a metal precursor, or on a nitride, was checked. As a rough test of energies, one molecule's ligand exchanges in r²SCAN+rVV10 released this share of a whole cycle's measured heat, which includes the film's condensation: 72% for Al₂O₃. RPBE has no dispersion term, so can put a state that dispersion binds, as it does a large adsorbed molecule, far too high. The methods' agreement is therefore also counted without it."}, {"for": ["SiMe₃(NC₄H₈)", "SiMe₃(NEt₂)", "SiMe₃(NMe₂)", "SiMe₃(OEt)", "SiMe₃(OMe)", "SiMe₃Cl"], "about": "Plane-wave PAW DFT on slabs in the DFT code, with no zero-point terms. A learned potential proposed the structures, r²SCAN+rVV10 converged them, and any other method is a single point on those. This sort of step missed our check against measurements. Against 4 measured apparent activation energies, of silanes with silica's OH and of water with Al–CH₃, with zero-point terms added, r²SCAN+rVV10 was off by 0.27 eV on average (31% of their mean size), and too low in 2. On the same structures the error was 0.26 eV (30%) in HSE06-D3(BJ), 0.28 eV (33%) in rev-vdW-DF2, 0.48 eV (56%) in RPBE. Of 5 differences over 0.3 eV between those cases, r²SCAN+rVV10 had the right sign in 3, and was off by 0.45 eV (55%) on average. One reference was measured in supercritical CO₂, and one is our slope through two measured rates. No barrier of a metal precursor, or on a nitride, was checked. As a rough test of energies, one molecule's ligand exchanges in r²SCAN+rVV10 released this share of a whole cycle's measured heat, which includes the film's condensation: 72% for Al₂O₃. RPBE has no dispersion term, so can put a state that dispersion binds, as it does a large adsorbed molecule, far too high. The methods' agreement is therefore also counted without it. A value “on a cluster” is a hybrid's on the slab, corrected to the named method on a cluster that is cut from it, and so isn't independent of that hybrid's."}], "members": [{"member": "SiMe₂(NMe₂)₂", "note": "Its own record lists a doubt. It lies at whichever site of one amorphous patch its own search chose, so a difference from another member can be that of their sites.", "r²SCAN+rVV10": -2.22, "HSE06-D3(BJ)": -2.18, "rev-vdW-DF2": -2.08, "RPBE": -1.09, "ωB97M-V": -2.21}, {"member": "SiMe₃(NC₄H₈)", "note": "Its own record lists a doubt. It lies at whichever site of one amorphous patch its own search chose, so a difference from another member can be that of their sites.", "r²SCAN+rVV10": -2.32, "HSE06-D3(BJ)": -2.31, "rev-vdW-DF2": -2.21, "RPBE": -1.23, "ωB97M-V": -2.26}, {"member": "SiMe₃(NEt₂)", "note": "It lies at whichever site of one amorphous patch its own search chose, so a difference from another member can be that of their sites.", "r²SCAN+rVV10": -2.13, "HSE06-D3(BJ)": -2.13, "rev-vdW-DF2": -2.04, "RPBE": -1.14, "ωB97M-V": -2.11}, {"member": "SiMe₃(NMe₂)", "note": "Its own record lists a doubt. It lies at whichever site of one amorphous patch its own search chose, so a difference from another member can be that of their sites.", "r²SCAN+rVV10": -2.19, "HSE06-D3(BJ)": -2.16, "rev-vdW-DF2": -2.1, "RPBE": -1.35, "ωB97M-V": -2.13}, {"member": "SiMe₃(OEt)", "note": "Its own record lists a doubt. It lies at whichever site of one amorphous patch its own search chose, so a difference from another member can be that of their sites.", "r²SCAN+rVV10": -2.19, "HSE06-D3(BJ)": -2.2, "rev-vdW-DF2": -2.09, "RPBE": -1.33, "ωB97M-V": -2.19}, {"member": "SiMe₃(OMe)", "note": "Its own record lists a doubt. It lies at whichever site of one amorphous patch its own search chose, so a difference from another member can be that of their sites.", "r²SCAN+rVV10": -2.09, "HSE06-D3(BJ)": -2.1, "rev-vdW-DF2": -2.01, "RPBE": -1.39, "ωB97M-V": -2.07}, {"member": "SiMe₃Cl", "note": "It lies at whichever site of one amorphous patch its own search chose, so a difference from another member can be that of their sites.", "r²SCAN+rVV10": -1.74, "CCSD(T) on a cluster": -1.77, "HSE06-D3(BJ)": -1.77, "rev-vdW-DF2": -1.64, "RPBE": -1.11, "ωB97M-V": -1.73}], "agreement": {"margin": 0.03, "all methods but RPBE and CCSD(T) on a cluster": {"on_each_member's_sign": {"agree": 7, "disagree": 0}, "on_each_pair's_order": {"agree": 16, "disagree": 0, "too_close_to_tell": 5}}, "all methods": {"on_each_member's_sign": {"agree": 7, "disagree": 0}, "on_each_pair's_order": {"agree": 7, "disagree": 9, "too_close_to_tell": 5}}, "HSE06-D3(BJ) against r²SCAN+rVV10": {"on_each_member's_sign": {"agree": 7, "disagree": 0}, "on_each_pair's_order": {"agree": 16, "disagree": 0, "too_close_to_tell": 5}, "mean_difference": 0.00429, "mean_absolute_difference_as_percent_of_the_mean_size": 0.9, "mean_absolute_difference_in_changes_between_members_as_percent_of_their_mean_size": 15.0}, "rev-vdW-DF2 against r²SCAN+rVV10": {"on_each_member's_sign": {"agree": 7, "disagree": 0}, "on_each_pair's_order": {"agree": 17, "disagree": 0, "too_close_to_tell": 4}, "mean_difference": 0.101, "mean_absolute_difference_as_percent_of_the_mean_size": 4.8, "mean_absolute_difference_in_changes_between_members_as_percent_of_their_mean_size": 11.2}, "ωB97M-V against r²SCAN+rVV10": {"on_each_member's_sign": {"agree": 7, "disagree": 0}, "on_each_pair's_order": {"agree": 17, "disagree": 0, "too_close_to_tell": 4}, "mean_difference": 0.0257, "mean_absolute_difference_as_percent_of_the_mean_size": 1.2, "mean_absolute_difference_in_changes_between_members_as_percent_of_their_mean_size": 14.1}, "RPBE against r²SCAN+rVV10": {"on_each_member's_sign": {"agree": 7, "disagree": 0}, "on_each_pair's_order": {"agree": 8, "disagree": 8, "too_close_to_tell": 5}, "mean_difference": 0.891, "mean_absolute_difference_as_percent_of_the_mean_size": 41.9, "mean_absolute_difference_in_changes_between_members_as_percent_of_their_mean_size": 118.0}}}]}